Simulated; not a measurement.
{"reaction": "Si2Cl6 + HF → Si(SiCl3)FCl2 + HCl", "what": "Exchange of Cl in hexachlorodisilane (HCDS) with HF, in the gas", "ligands": {"SiCl3": "trichlorosilyl"}, "about": "Each species is calculated as one uncharged molecule in vacuum, in its lowest form found, whatever its form in a real solid, liquid or vapour. Molecules are chosen to fill series, and some have never been made.", "series": ["Exchange of Cl in SiCl3Z with HF, in the gas", "Exchange of Cl in Si(SiCl3)Cl3 with a co-reactant, in the gas"], "method": {"program": "The DFT code, in Gaussian basis sets, with all electrons and scalar relativity (X2C).", "structures": "Shapes, conformers and spins were searched with the learned potential OrbMol-v2. The lowest few of each spin were then relaxed in PBE0-D3(BJ), which also gave the harmonic vibrations. That used x2c-TZVPPall on C and H, and the energies' basis on other atoms.", "energies": "Single points on those structures, each with a search for lower electronic states, in x2c-TZVPPall (quadruple zeta from K on) with added diffuse functions, and with no counterpoise correction. Open shells are unrestricted, and so is a singlet where that lowers it. Each species has the spin that is lowest in ωB97M-V, which is the main method. ωB97M(2) is a double hybrid.", "CCSD(T)": "On restricted Hartree–Fock orbitals, in x2c-TZVPPall, plus MP2's change on going to x2c-QZVPPall with added diffuse functions. Hf to Hg instead have cc-pwCVTZ-PP and cc-pwCVQZ-PP, with core potentials. The valence is correlated, with any shells just under it, and the rest is frozen. It isn't extrapolated to a complete basis.", "thermal_terms": "An ideal gas at 1 bar, of rigid rotors with PBE0-D3(BJ)'s unscaled harmonic vibrations. The entropy of modes under about 100 cm⁻¹ is damped by Grimme's formula. Only one conformer counts, so entropies and free energies of floppy molecules are rough. All the methods share these terms, and the spin–orbit shift.", "charges_and_bond_orders": "Intrinsic charges and spin populations come from the DFT code's own form of intrinsic atomic orbitals, and bond orders are Wiberg–Mayer indices in similar orbitals.", "spin_orbit_coupling": "Only degenerate radicals' first-order lowering is counted, from their PBE0 orbitals, or for a free atom from the DFT code's built-in PBE atom."}, "check_against_measurements": "On 30 measured exchange enthalpies (nearly all the mean, per ligand, of replacing all of a centre's halides, methyls or hydrides with HF or water), ωB97M-V is off by a mean of 5 kJ/mol (11%), and passes the marks that were set beforehand. Its changes between like molecules are 19% off, and 58 of the 58 clear ones have the right sign. The other methods' mean errors are PBE0-D3(BJ) 15% on 32, r²SCAN-D4 10% on 32, ωB97M(2) 9.7%, CCSD(T) 7.6%. Cases that the two ωB97M functionals were probably fitted to don't count for those.", "check_of_the_search": "Of 139 random reactions that were searched again, with 2.5 times the effort and other random starts, 0 of 263 species and 2 of 32 saddles came out over 4 kJ/mol lower. The largest fall in a barrier was 41 kJ/mol (13%). The reaction enthalpies moved by a mean of 0.1 kJ/mol (0.04%). That leaves out 1 whose repeat hadn't ended.", "products_less_reactants": {"enthalpy_at_298_K_kJ_per_mol": {"ωB97M-V": -42.7, "PBE0-D3(BJ)": -34.1, "r²SCAN-D4": -45.1, "ωB97M(2)": -43.0, "CCSD(T)": -44.5}, "agreement": "The 5 values agree on its sign. They span 11 kJ/mol, or 26% of ωB97M-V's.", "its_parts_kJ_per_mol": {"ωB97M-V electronic energy": -38.0, "spin–orbit shift": 0.0, "PBE0-D3(BJ) zero-point energy": -3.7, "heating to 298 K": -1.1}, "PBE0-D3(BJ)_entropy_at_298_K_J_per_mol_K": 18, "ωB97M-V_Gibbs_energy_at_1_bar_kJ_per_mol": {"298 K": -48, "500 K": -52, "700 K": -56}, "D3(BJ)_dispersion's_part_of_PBE0's_value_kJ_per_mol": 6.4}, "barrier": {"path": "One step, in the reactant's spin, in which one molecule of the co-reactant binds to the centre, and passes a hydrogen to the leaving ligand's donor atom. No other mechanism was searched, and one may be faster. Any complex of the two reactants isn't calculated here. Where a Lewis acid meets a base such as NH3 or H2O, the barrier from their complex can be higher by 100 kJ/mol or more.", "search": "It's the lowest found in 16 tries with the learned potential OrbMol-v2, refined in PBE0-D3(BJ). It was followed downhill to both sides in PBE0-D3(BJ) too.", "check_against_measurements": "This kind of step is unchecked, as the check had no such case. A check on 9 measured activation energies (of β-hydride elimination from alkyls of B, Al and Ga, and of the decay of SiH4, Si2H6 and GeH4) missed its marks, as only 5 gave a saddle in PBE0. With ωB97M-V added for such saddles, 9 of the same cases give one, and ωB97M-V is off by a mean of 10 kJ/mol (6.3%), and most on Si2H6, whose saddle lies under its products. Its changes between like molecules are 83% off, and too few are clear for a verdict.", "from_the_separate_reactants_to_the_saddle_without_tunnelling": {"enthalpy_at_298_K_kJ_per_mol": {"ωB97M-V": 97.4, "PBE0-D3(BJ)": 95.9, "r²SCAN-D4": 84.2, "ωB97M(2)": 107.1, "CCSD(T)": 112.0}, "agreement": "The 5 values agree on its sign. They span 28 kJ/mol, or 29% of ωB97M-V's.", "its_parts_kJ_per_mol": {"ωB97M-V electronic energy": 104.9, "spin–orbit shift": 0.0, "PBE0-D3(BJ) zero-point energy": -2.1, "heating to 298 K": -5.4}, "PBE0-D3(BJ)_entropy_at_298_K_J_per_mol_K": -131, "ωB97M-V_Gibbs_energy_at_1_bar_kJ_per_mol": {"298 K": 137, "500 K": 164, "700 K": 191}, "D3(BJ)_dispersion's_part_of_PBE0's_value_kJ_per_mol": -7.5}, "saddle_in_PBE0-D3(BJ)": {"imaginary_wavenumber_cm⁻¹": 438, "breaking": [{"bond": "F–H", "length_Å": 1.099, "order": 0.4}, {"bond": "Si–Cl", "length_Å": 2.421, "order": 0.43}], "forming": [{"bond": "Cl–H", "length_Å": 1.587, "order": 0.43}, {"bond": "Si–F", "length_Å": 1.856, "order": 0.36}], "moving_hydrogen's_intrinsic_charge_e": 0.38, "centre's_intrinsic_charge_e": 0.96, "atoms_Å": "Si 0.000 0.000 0.000; Cl -1.413 -0.926 -3.137; Si -1.031 -1.667 -1.281; Cl 0.211 -3.271 -1.436; Cl -2.790 -2.249 -0.443; Cl -1.369 1.479 0.248; Cl -0.284 -1.461 1.909; Cl 1.501 0.498 -1.318; F 1.110 0.566 1.376; H 0.721 -0.238 2.015"}}, "rates": {"method": "Transition-state theory for this one path, with no tunnelling or recrossing, for a free precursor molecule in 100 Pa of the co-reactant. It's capped where the step or its reverse would outrun the collisions of hard spheres 5 Å across. Where the two bind by over about 90 kJ/mol, most of the precursor can be held as their complex, and reacts more slowly than this. It's the forward rate alone, in the high-pressure limit, so a small molecule at a reactor's pressure can be far slower, and a surface far faster. The rates aren't checked against measurements, and an error of 10 kJ/mol changes one 8-fold at 300 °C. The methods share their entropies, whose error can be tenfold too, and isn't in the spread.", "200 °C": {"log10_of_the_rate_per_s": {"ωB97M-V": -7.7, "PBE0-D3(BJ)": -7.5, "r²SCAN-D4": -6.2, "ωB97M(2)": -8.8, "CCSD(T)": -9.3}, "spread_across_methods_in_powers_of_ten": 3.1, "in_ωB97M-V": {"set_by": "the saddle", "ΔH_kJ_per_mol": 97, "log10_of_the_prefactor_of_exp(−ΔH/RT)_per_s": 3.0}}, "300 °C": {"log10_of_the_rate_per_s": {"ωB97M-V": -5.8, "PBE0-D3(BJ)": -5.6, "r²SCAN-D4": -4.6, "ωB97M(2)": -6.7, "CCSD(T)": -7.1}, "spread_across_methods_in_powers_of_ten": 2.5, "in_ωB97M-V": {"set_by": "the saddle", "ΔH_kJ_per_mol": 96, "log10_of_the_prefactor_of_exp(−ΔH/RT)_per_s": 3.0}}, "400 °C": {"log10_of_the_rate_per_s": {"ωB97M-V": -4.4, "PBE0-D3(BJ)": -4.3, "r²SCAN-D4": -3.4, "ωB97M(2)": -5.2, "CCSD(T)": -5.5}, "spread_across_methods_in_powers_of_ten": 2.2, "in_ωB97M-V": {"set_by": "the saddle", "ΔH_kJ_per_mol": 97, "log10_of_the_prefactor_of_exp(−ΔH/RT)_per_s": 3.1}}}, "species": [{"species": "Si2Cl6", "name": "hexachlorodisilane (HCDS)", "formula": "Cl6Si2", "spin": "singlet", "starts_relaxed": {"by the learned potential": 16, "by DFT, until clearly higher": 3}, "in_PBE0-D3(BJ)": {"bonds_to_the_centre": [{"ligand": "SiCl3", "count": 1, "distances_Å": {"Si–Si": 2.329}, "bond_order": 0.79, "relaxed_force_constant_N_per_m": 182, "ligand's_intrinsic_charge_e": 0.0}, {"ligand": "Cl", "count": 3, "distances_Å": {"Si–Cl": 2.032}, "bond_order": 0.9, "relaxed_force_constant_N_per_m": 293, "ligand's_intrinsic_charge_e": -0.28}], "angles_degrees": {"Cl–Si–Cl": [110], "Cl–Si–Si": [109]}, "centre's_charge_e": {"intrinsic": 0.85, "Bader": 2.22}, "dipole_moment_D": 0.01, "highest_filled_level_eV": -8.73, "orbital_gap_eV": 7.58, "zero_point_energy_kJ_per_mol": 32.0, "entropy_at_298_K_J_per_mol_K": 446, "strongest_harmonic_infrared_bands_[cm⁻¹,km/mol]": [[171, 6], [239, 42], [462, 140], [611, 524]], "atoms_Å": "Si 0.000 0.000 0.000; Cl -0.511 -1.339 -3.262; Si -0.413 -1.884 -1.306; Cl 1.088 -3.229 -1.048; Cl -2.180 -2.715 -0.741; Cl -1.508 1.338 -0.259; Cl 0.100 -0.547 1.955; Cl 1.762 0.840 -0.565"}}, {"species": "HF", "name": "hydrogen fluoride", "formula": "HF", "smiles": "F", "spin": "singlet"}, {"species": "Si(SiCl3)FCl2", "name": "dichlorofluoro(trichlorosilyl)silane", "formula": "Cl5FSi2", "spin": "singlet", "starts_relaxed": {"by the learned potential": 16, "by DFT, until clearly higher": 5}, "in_PBE0-D3(BJ)": {"bonds_to_the_centre": [{"ligand": "SiCl3", "count": 1, "distances_Å": {"Si–Si": 2.33}, "bond_order": 0.8, "relaxed_force_constant_N_per_m": 183, "ligand's_intrinsic_charge_e": -0.01}, {"ligand": "F", "count": 1, "distances_Å": {"Si–F": 1.584}, "bond_order": 0.66, "relaxed_force_constant_N_per_m": 547, "ligand's_intrinsic_charge_e": -0.54}, {"ligand": "Cl", "count": 2, "distances_Å": {"Si–Cl": 2.027}, "bond_order": 0.92, "relaxed_force_constant_N_per_m": 301, "ligand's_intrinsic_charge_e": -0.29}], "angles_degrees": {"Cl–Si–Cl": [110], "Cl–Si–F": [108], "Cl–Si–Si": [110], "F–Si–Si": [110]}, "centre's_charge_e": {"intrinsic": 1.13}, "dipole_moment_D": 0.48, "highest_filled_level_eV": -8.89, "orbital_gap_eV": 7.65, "zero_point_energy_kJ_per_mol": 35.2, "entropy_at_298_K_J_per_mol_K": 451, "strongest_harmonic_infrared_bands_[cm⁻¹,km/mol]": [[267, 53], [485, 151], [604, 168], [621, 270], [915, 117]], "atoms_Å": "Si 0.000 0.000 0.000; Cl -0.483 -1.364 -3.266; Si -0.437 -1.883 -1.301; Cl 1.043 -3.241 -0.991; Cl -2.225 -2.686 -0.765; F -1.144 1.077 -0.203; Cl 0.049 -0.513 1.960; Cl 1.762 0.831 -0.559"}}, {"species": "HCl", "name": "hydrogen chloride", "formula": "HCl", "smiles": "Cl", "spin": "singlet"}], "run_times": ["search over shapes, conformers and spins, with the learned potential OrbMol-v2, 4 runs (2 to 8 atoms): 9 to 30 s each on 4 vCPUs (AMD EPYC, Intel Xeon).", "PBE0-D3(BJ) relaxations and vibrations, in the DFT code (8 atoms): 213 s on 8 vCPUs (AMD EPYC).", "single points in four functionals, with PBE0's charges and bond orders, in the DFT code, 2 runs (8 to 10 atoms): 32 to 62 s each on 8 vCPUs (AMD EPYC).", "PBE0-D3(BJ) relaxations and vibrations, in the DFT code, 3 runs (2 to 8 atoms): 4 to 452 s each on 4 vCPUs (AMD EPYC).", "single points in four functionals, with PBE0's charges and bond orders, in the DFT code, 3 runs (2 to 8 atoms): 8 to 49 s each on 4 vCPUs (AMD EPYC).", "CCSD(T) in a triple-zeta basis, and MP2 in a quadruple-zeta one, in the DFT code, 3 runs (8 to 10 atoms): 50 to 186 s each on 16 vCPUs (AMD EPYC).", "CCSD(T) in a triple-zeta basis, and MP2 in a quadruple-zeta one, in the DFT code, 2 runs (2 atoms): 3 s each on 4 vCPUs (AMD EPYC).", "search for the saddle point, with the learned potential OrbMol-v2 (10 atoms): 118 s on 4 vCPUs (AMD EPYC).", "PBE0-D3(BJ) saddle search and vibrations, in the DFT code (10 atoms): 441 s on 8 vCPUs (AMD EPYC)."]}